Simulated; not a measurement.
{"formula": "ZnFeSnO4", "space_group": "P4_122", "property": "magnetic ground state among collinear orders", "method": {"name": "r²SCAN+U (U = 2.5 eV on Fe)", "program": "dft", "known_error": "On oxides and halides with a U in our tests, it told rightly whether a magnet has a net moment or is an antiferromagnet in 158 of 184, missed measured ordered moments by 0.3 μB on average, and gave an order to 10 of 11 that really have none. Its competing phases and elements may have used any of our builds. Put on one zero, their energies agreed within 0.13 meV per atom in nine of ten, but about one magnetic run in fifty ended in another state."}, "notes": ["The moments are spins alone, and a site's is that within a sphere whose radius is about 0.4 of its atom's shortest bond.", "A label such as O1 counts that element's sites, in the structure's order.", "The values with spin–orbit coupling rest on a further run, with no atom moved and the spins started along c. All the others leave it out.", "In our tests on oxides, the gap in r²SCAN with a U missed measured ones by 0.5 eV on average, and was about as often too wide as too narrow."], "caution": "Some of these results are doubtful; see the notes after them.", "structure": {"cell": {"a": 6.215, "c": 8.613}, "sites": [["Zn", "4a", 0, 0.2319, 0], ["Fe", "4c", 0.2435, 0.2435, 0.375], ["Sn", "4b", 0.5, 0.2404, 0], ["O", "8d", 0.0189, 0.2572, 0.7565], ["O", "8d", 0.2579, 0.476, 0.9905]], "relaxed_in": "r²SCAN+U (U = 2.5 eV on Fe)", "starting_structure": "a calculated one from the Open Quantum Materials Database"}, "values": {"magnetic_order": "antiferromagnetic", "kind_of_order_is_decided_in_this_method": true, "net_moment_μB_per_formula_unit": 0.0, "site_moments_μB": {"Fe": [3.34, -3.34], "O1": [0.04, -0.04], "O2": [0.03, -0.03]}, "with_spin_orbit": {"sizes_of_spin_moments_μB": {"Fe": 3.34}}, "without_it_on_the_same_k_points": {"sizes_of_spin_moments_μB": {"Fe": 3.34}}, "list_of_orders": [{"order": "spins opposed in all of the Fe–Fe pairs at 3.71 Å, half at 3.85 Å and half at 6.15 Å", "energy_meV_per_magnetic_atom": -6.1}, {"order": "the ground state's order (spins opposed in all of the Fe–Fe pairs at 3.71 Å, all at 3.85 Å and none at 6.15 Å)", "energy_meV_per_magnetic_atom": -5.8}, {"order": "spins opposed in half of the Fe–Fe pairs at 3.71 Å, all at 3.85 Å and half at 6.15 Å", "energy_meV_per_magnetic_atom": -5.3}, {"order": "spins opposed in all of the Fe–Fe pairs at 3.71 Å, none at 3.85 Å and all at 6.15 Å", "energy_meV_per_magnetic_atom": -4.9}, {"order": "parallel spins", "energy_meV_per_magnetic_atom": 0}]}, "ground_state": {"method": "r²SCAN+U", "program": "dft", "energy_above_hull_meV_per_atom": 19}, "notes_on_the_results": {"notes": ["By their coarse meshes of k-points, the list's energies can be several meV off.", "The lowest calculated mixture of competing phases rests on the fitted energy of Fe, with which that metal's compounds are usually off by 0.1 eV for each of its atoms, and seldom by over 0.3. Alloys and other metal-rich compounds of Fe are left out in r²SCAN+U, and one of them might lower the mixture.", "Spins are opposed in all of the Fe–Fe pairs at 3.71 Å and in all at 3.85 Å. The spins form alternating (110) layers, 2.2 Å apart.", "No state is clearly lower than this one, of those found from 12 collinear starts. The list's distances and energies, per Fe, are from rougher runs with fewer k-points, on the structure relaxed from parallel spins. With the full k-points, and relaxed only where that promised a gain, this state lies 5.8 meV per Fe below parallel spins. Relaxing this order promised next to no gain, so its structure is the one to which the parallel start relaxed. The list leaves out further states, from −4.9 up.", "The electrons with a U may settle in several states, and this is the lowest that a search found in this cell."]}}